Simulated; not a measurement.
{"formula": "La2Hf2O7", "space_group": "Fd-3m", "property": "the electronic and static permittivities, Born charges and optical vibrations at Γ", "method": {"name": "the dielectric response, starting from the crystal as relaxed in PBEsol", "program": "our DFT code", "run_in": "PBEsol", "as_run": ["Our DFT code calculated the response to a field and the vibrations at Γ by perturbation theory in PBEsol, for the relaxed crystal. The k-mesh may be coarse for the vibrations. It wasn't refined further, since a small error in their forces would change the static permittivity by under 4%."], "by_quantity": ["birefringence: PBEsol, of the electrons alone, at long wavelengths; in size", "refractive index: PBEsol, of the electrons alone, at long wavelengths"], "in_general": "Perturbation theory gives the electronic permittivity and, except in most magnets, the Born charges. Where it can't take the ground state's functional, another stands in. Harmonic vibrations give the ions' part. Against measurements, r²SCAN's electronic permittivity was typically 5% off (HSE06's 2%), at worst 31% high or 66% low, and the top frequency 3%. Across 120 crystals, r²SCAN's static permittivity was typically 4% off below 20, and 21% above. Our DFT code gives the electrons' response and force constants. A repeat uses VASP. Our own scripts take slopes where runs give only forces or Berry phases, impose symmetry and sum rules, find the modes, and apply Gonze and Lee's formulas."}, "caution": "Some of these results are doubtful; see the notes after them.", "values": {"electronic_permittivity": 4.71, "static_permittivity": 27.8, "refractive_index": 2.169, "birefringence": 0, "lowest_optical_vibration_at_Γ_in_cm⁻¹": 53, "highest_vibration_at_Γ_without_the_longitudinal_shift_in_cm⁻¹": 747, "highest_vibration_at_Γ_with_the_longitudinal_shift_in_cm⁻¹": 747}, "structure": {"origin_choice": 2, "cell": {"a": 10.709}, "sites": [["La", "16c", 0, 0, 0], ["Hf", "16d", 0.5, 0.5, 0.5], ["O", "8a", 0.125, 0.125, 0.125], ["O", "48f", 0.4186, 0.125, 0.125]], "relaxed_in": "PBEsol", "starting_structure": "a calculated one from the Materials Project"}, "notes_on_the_results": {"notes": ["Our DFT code calculated the response to a field and the vibrations at Γ by perturbation theory in PBEsol, for the relaxed crystal. The k-mesh may be coarse for the vibrations. It wasn't refined further, since a small error in their forces would change the static permittivity by under 4%.", "Electronic permittivity ε∞, with the ions held: 4.71. Well below the gap and above the vibrations, the mean gives a refractive index of 2.169.", "Born charges in e, as means over directions: La +4.13, Hf +5.47 (principal values +4.71, +5.85 and +5.85), O1 −2.81, O2 −2.73 (principal values −3.80, −2.45 and −1.94).", "Static permittivity, with the ions free and the cell held: 27.8. Of the 23.1 that the ions add to the mean, 9.37 comes from the vibration at 287 cm⁻¹ (kinetic energy 55% O, 33% Hf and 12% La), 6.61 from that at 163 cm⁻¹ (59% Hf, 29% O and 12% La) and 4.58 from that at 133 cm⁻¹ (84% La and 11% O). The lowest vibration that adds 0.1 or more is at 84 cm⁻¹ (50% Hf and 45% La), and adds 1.24. The polar vibrations' mean frequency, weighted by what each adds and taken over inverse squares, is 169 cm⁻¹.", "Optical vibrations at Γ, without the longitudinal shift, run from 53 to 747 cm⁻¹, and number 63. The lowest one's kinetic energy is 98% La, and the highest one's 100% O. With the field that a long polar wave brings, the polar vibrations reach 637 cm⁻¹ at most, so the highest frequency is still the 747 of one that isn't polar."]}, "run_times": {"this_calculation": ["Our DFT code, PBEsol DFPT Γ-point phonons, permittivity and Born charges with their ground state (22 atoms, 3×3×3 k-mesh, further k-points of its own for the field's response): 33 s on 16 vCPUs (AMD EPYC)."]}}